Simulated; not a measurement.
{"film": "amorphous In–Ga oxide (In:Ga = 3:1)", "defect": "an oxygen vacancy", "method": "Plane-wave PAW DFT in VASP 6.6.1, with the potentials In_d, Ga_d_GW, Zn, O and H, at 450 eV, in a periodic amorphous cell of about 72 metal atoms, made self-consistent at the one k-point (¼, ¼, ¼). Each run begins with a rough one in PBEsol, which in a charged cell gives a BRMIX warning, as it starts from neutral atoms. Every run is a single point at a structure that r²SCAN relaxed in our DFT code, in a cell that a learned potential had quenched. A defect's structure is a minimum from a search about one site. It needn't be the lowest there, nor its charge the stable one. The cell has one defect for about 100 O, and a uniform background cancels any charge. Its O are matched to the perfect film's by the least movement, which also names any vacant site, and a distance from the defect is from the nearest of that site and its H. The O K edge is the absorption of X-rays by one O's 1s electron, in the dipole approximation, as the mean of three polarisations. The cell is made self-consistent, without spin, with a whole 1s electron or half of one taken from that O and from the cell, in the meta-GGA r²SCAN or LAK. With that density held, the empty levels are found at four special k-points. A line's energy is its level, plus the cost in total energy of the whole hole in the same functional, plus one constant for each method, which puts crystalline ZnO's highest peak at 537.6 eV, the median of seven published spectra, which span 1.1 eV. Lines are Gaussians, 1 eV wide at half height, and there are no vibrations or excitations of a second electron. Everything is for 528 to 548 eV. The edge is where the cross-section first reaches 0.25 Mb, the mean energy is weighted by it, and a peak is a maximum that stands out by 3% of the highest. An initial-state shift is the depth of r²SCAN's 1s level with no hole, less the mean in the perfect cell. For that, the levels of the half of the atoms that lie furthest from the defect are aligned with the perfect cell's. The O is the hydroxyl's, or at a vacancy the one within 4 Å whose level the vacancy changes most, up or down. It's compared with the O at the same site of the perfect film. A film's spectrum would be the mean over all its O. In, Ga and Zn count as bonded to O within 2.65, 2.35 and 2.5 Å, and to H within 2.45, 2.2 and 2.25, and H to O within 1.3.", "film's_making": "The film is modelled by 8 cubic, periodic and stoichiometric cells of 180 atoms, with no surface and no hydrogen of their own. A learned potential cooled each from a melt, at 10 K/ps from 1,900 to 700 K, at no pressure. r²SCAN relaxed the cells to zero pressure, though a cube keeps a shear stress of about 1 GPa, and aged them: it put a vacancy (neutral, and +2) or a proton at each O, or a hydride beside each metal atom, relaxed, undid that and relaxed again, and kept any form that was over 0.04 eV lower with no O–O or metal–metal bond. A wider search can still find lower ones. A sputtered or ALD film isn't made so, and its structure may differ.", "known_errors": "At three sites in r²SCAN with a whole hole, a 3×3×3 mesh in place of the four k-points changed the cross-section by 1% on average, and moved the edge and peaks by at most 0.1 eV, though a faint peak can come or go. No larger cell was tried, and no second code has repeated a spectrum.", "lab_check": "Six measured peaks of crystalline β-Ga₂O₃, In₂O₃ and Mg(OH)₂ were compared with our nearest ones. On the scale that we had fixed beforehand, from the highest peaks of ZnO and MgO, r²SCAN's with a whole hole were 1.0 eV off on average, or 30% of the peaks' spacing, which misses our bar of 15%. That matched different peaks of MgO, so after seeing the spectra we set the scale here on ZnO alone. On it the miss is 0.5 eV (15%) with a whole hole in either functional, which is no fresh test. Half a hole does as well on the oxides, but gives no separate first peak in the hydroxide. The heights weren't checked, and we found no measured spectrum of a film like these or of a defect.", "series": "O K edges: oxygen vacancies in amorphous In–Ga oxide (In:Ga = 3:1)", "cell": {"name": "cell 2, site 76", "atoms_with_no_defect": "In54 Ga18 O108", "side_Å": 13.36, "film's_density_g/cm³": 6.51}, "charge": "0", "metals_about_the_vacant_site_in_the_perfect_film": "InGa2", "atoms_within_4_Å_of_the_defect_or_described_below,_by_their_numbers_in_this_cell,_xyz_in_Å": "the vacant site: 0.00 0.00 0.00; Ga 56: 0.28 -0.27 1.46; In 5: 1.00 1.54 -0.43; Ga 64: -0.64 -1.63 -1.63; O 105: 0.10 -0.20 -2.50; O 162: -2.23 -0.50 -1.27; O 151: -0.55 -2.00 1.63; Ga 55: -2.20 1.35 -0.89; O 170: -0.81 2.23 -1.65; O 176: 1.94 -0.35 2.28; O 126: 0.55 -2.82 -0.93; O 95: -0.85 0.27 2.94; O 147: -2.52 1.76 0.87; O 117: 2.56 0.87 -1.77; O 100: 0.48 2.82 1.89; Ga 71: 0.47 -3.31 0.89; O 133: 3.07 2.41 0.53; O 136: 1.07 3.77 -0.80", "about_this_form": ["In r²SCAN this form's highest filled level lies 0.3 to 0.7 eV under the conduction edge. "], "O": "atom 105", "is": "the most changed O within 4 Å", "neighbours_(and_how_many_O_each_metal_has)": "Ga at 1.84 Å (4 O), In at 2.10 Å (6 O), In at 2.17 Å (6 O)", "from_the_defect_Å": 2.51, "in_the_perfect_film": "Ga at 1.82 Å (5 O), In at 2.06 Å (7 O), In at 2.10 Å (6 O)", "moved_from_there_Å": 0.2, "initial-state_shift_in_r²SCAN_eV": -0.59, "of_which_the_change_from_the_perfect_film_eV": 0.4, "absorption_in_the_perfect_film": {"cross-section_in_Mb_at_every_0.5_eV_from_528_eV": {"r²SCAN, whole hole": "0.00 0.00 0.00 0.00 0.01 0.04 0.09 0.22 0.46 0.68 0.70 0.52 0.37 0.38 0.52 0.64 0.69 0.67 0.70 0.75 0.76 0.81 0.87 0.80 0.71 0.67 0.61 0.53 0.51 0.52 0.54 0.50 0.44 0.45 0.46 0.45 0.42 0.43 0.44 0.43 0.42", "r²SCAN, half a hole": "0.00 0.00 0.01 0.02 0.03 0.07 0.14 0.27 0.47 0.67 0.72 0.55 0.37 0.38 0.50 0.61 0.66 0.70 0.77 0.81 0.78 0.82 0.93 0.94 0.90 0.84 0.76 0.72 0.69 0.65 0.63 0.58 0.56 0.55 0.54 0.52 0.51 0.52 0.52 0.53 0.52", "LAK, whole hole": "0.00 0.00 0.00 0.00 0.02 0.04 0.10 0.23 0.45 0.64 0.64 0.49 0.38 0.43 0.54 0.61 0.65 0.63 0.67 0.71 0.72 0.77 0.83 0.75 0.67 0.64 0.60 0.54 0.53 0.53 0.53 0.49 0.44 0.44 0.44 0.43 0.42 0.42 0.42 0.42 0.41"}, "peaks_in_eV_(and_Mb)": {"r²SCAN, whole hole": "532.8 (0.72), 539.0 (0.87), 543.0 (0.54)", "r²SCAN, half a hole": "532.8 (0.73), 537.4 (0.81), 539.3 (0.95)", "LAK, whole hole": "532.7 (0.67), 538.9 (0.83)"}, "edge_eV": {"r²SCAN, whole hole": 531.58, "r²SCAN, half a hole": 531.43, "LAK, whole hole": 531.55}, "mean_energy_eV": {"r²SCAN, whole hole": 539.28, "r²SCAN, half a hole": 539.56, "LAK, whole hole": 539.3}}, "absorption_with_the_defect": {"cross-section_in_Mb_at_every_0.5_eV_from_528_eV": {"r²SCAN, whole hole": "0.00 0.00 0.00 0.01 0.03 0.08 0.19 0.38 0.67 0.78 0.61 0.45 0.36 0.37 0.47 0.60 0.73 0.77 0.73 0.74 0.82 0.86 0.84 0.77 0.65 0.56 0.49 0.45 0.46 0.47 0.46 0.44 0.42 0.41 0.42 0.43 0.43 0.43 0.44 0.42 0.38", "r²SCAN, half a hole": "0.00 0.00 0.01 0.03 0.06 0.11 0.24 0.42 0.66 0.83 0.73 0.51 0.38 0.38 0.46 0.61 0.72 0.73 0.76 0.83 0.92 0.97 0.97 0.94 0.87 0.74 0.64 0.61 0.60 0.57 0.53 0.52 0.50 0.50 0.50 0.50 0.50 0.52 0.51 0.47 0.45", "LAK, whole hole": "0.00 0.00 0.00 0.01 0.03 0.09 0.20 0.39 0.65 0.72 0.56 0.42 0.36 0.39 0.49 0.60 0.71 0.73 0.68 0.71 0.79 0.83 0.80 0.72 0.60 0.52 0.47 0.46 0.48 0.49 0.47 0.43 0.42 0.41 0.42 0.42 0.41 0.43 0.44 0.40 0.37"}, "peaks_in_eV_(and_Mb)": {"r²SCAN, whole hole": "532.4 (0.79), 536.4 (0.77), 538.5 (0.86), 547.0 (0.44)", "r²SCAN, half a hole": "532.6 (0.83), 538.8 (0.97)", "LAK, whole hole": "532.3 (0.73), 536.3 (0.74), 538.5 (0.83), 542.4 (0.49), 546.9 (0.44)"}, "edge_eV": {"r²SCAN, whole hole": 531.19, "r²SCAN, half a hole": 531.04, "LAK, whole hole": 531.15}, "mean_energy_eV": {"r²SCAN, whole hole": 538.95, "r²SCAN, half a hole": 539.13, "LAK, whole hole": 538.97}}, "change_from_the_perfect_film_eV": {"edge": {"r²SCAN, whole hole": -0.39, "r²SCAN, half a hole": -0.38, "LAK, whole hole": -0.4}, "mean energy": {"r²SCAN, whole hole": -0.33, "r²SCAN, half a hole": -0.43, "LAK, whole hole": -0.33}}, "run_times": ["r²SCAN ground state, with core levels and field gradients, in VASP, 2 runs (179 to 180 atoms): 559 to 739 s each on 16 vCPUs (AMD EPYC, Intel Xeon).", "r²SCAN single point with a core hole, and its absorption at that density, in VASP, 2 runs (179 to 180 atoms): 2,078 to 3,370 s each on 16 vCPUs (AMD EPYC, Intel Xeon).", "r²SCAN single point with half a core hole, and its absorption at that density, in VASP, 2 runs (179 to 180 atoms): 2,883 to 3,508 s each on 16 vCPUs (AMD EPYC).", "LAK single point with a core hole, and its absorption at that density, in VASP, 2 runs (179 to 180 atoms): 2,779 to 3,151 s each on 16 vCPUs (AMD EPYC, Intel Xeon).", "LAK ground state, with core levels and field gradients, in VASP, 2 runs (179 to 180 atoms): 1,005 to 1,140 s each on 16 vCPUs (AMD EPYC)."]}